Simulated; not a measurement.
{"formula": "Ho2FeGa8", "space_group": "P4/mmm", "property": "phonon-limited electrical resistivity", "method": {"name": "An attempt at harmonic phonons and their coupling to the electrons by linear response in r²SCAN, without spin–orbit coupling, and then at the Boltzmann equation, whose result our own script scales to the converged plasma energy", "program": "our DFT code", "known_error": "In our tests it gave 0.35 to 1.6 times the measured resistivities of 37 compounds, and typically 0.85 times, but no crystal in those tests has 4f moments."}, "notes": ["The 4f moments of Ho, which would scatter the carriers too, are left out.", "The remaining notes are on the crystal's structure and ground state.", "Ho is calculated as trivalent, with its 4f electrons held in the core, so their moment and levels are left out. Its PAW file is pslibrary's, regenerated with an added f projector that was set by agreement with VASP.", "r²SCAN puts the magnetic metals Cr, Fe and Co too low in energy beside many of their compounds, so one that has been made can seem unstable, most of all where that element is among its competing phases.", "r²SCAN can give a metal moments that are too large, or that the real one lacks, and can choose the wrong order."], "caution": "Some of these results are doubtful; see the notes after them.", "structure": {"cell": {"a": 4.199, "c": 11.056}, "sites": [["Ho", "2g", 0, 0, 0.3079], ["Fe", "1a", 0, 0, 0], ["Ga", "2e", 0, 0.5, 0.5], ["Ga", "2h", 0.5, 0.5, 0.3063], ["Ga", "4i", 0, 0.5, 0.1179]], "relaxed_in": "r²SCAN", "starting_structure": "a calculated one from the Materials Project"}, "values": {"resistivity_300K_microohm_cm": null}, "ground_state": {"method": "r²SCAN", "program": "our DFT code", "energy_above_hull_meV_per_atom": 13, "magnetic_order_without_4f_moments": "antiferromagnetic"}, "notes_on_the_results": {"notes": ["No value is given. The ground state has moments, which a run in PBEsol didn't keep, and this calculation is of the crystal without them.", "The run's numbers follow all the same. They may be far off.", "Our DFT code relaxed the crystal again in r²SCAN, where its volume is 1.2% smaller. Linear response gave its harmonic phonons and their coupling to the electrons, on a mesh that stands for a supercell 11 Å wide. The electrons' smearing of 0.4 eV, with which the phonons were calculated, can hide a weak charge-density wave. For the sums over the Fermi surface, the phonons and their coupling were interpolated onto a much denser mesh.", "By the Boltzmann equation, phonons give a perfect crystal 20.7 μΩ cm at 300 K, as the inverse of its mean conductivity. It is 16.5 in the plane of a and b, and 42.2 along c.", "Carriers, in r²SCAN: a plasma energy of 4.50 eV, 0.28 states per eV per atom at the Fermi level, and a root mean square speed of 0.69 × 10⁶ m/s. The plasma energy is a root mean square over directions. It is 5.06 in the plane of a and b, and 3.12 along c. The density of states is averaged over much less than 0.1 eV, and a mean over that range differs from it.", "Scattering: λ = 0.34, and λ_tr = 0.36 with each collision counted by how much it turns the current. Half of λ_tr comes from phonons under 12.7 meV. The lifetime, by Drude's formula, is 11.7 fs.", "In μΩ cm, the resistivity is 1207 λ_tr over the square of the plasma energy in eV, times 0.97 for how fully 300 K excites the phonons, and times 0.99 for the rest: the current favours the states that scatter least, and the bands change within kT of the Fermi level. With only the temperature and the phonons' excitation changed, as in Ziman's formula, it rises by 0.354% per K at 300 K, and falls to 3.72 μΩ cm at 77 K, where that formula errs high. Half of the resistivity at 77 K comes from phonons under 11.7 meV.", "The mean free path, weighted by the current, is 8.69 nm. A square wire 8 nm wide along a, the best of three directions at right angles, would have 31.2 μΩ cm, if its walls scatter every electron diffusely. Wires in other directions may differ: in our two tests on cubic metals, they gave up to 7% more in NiAl, and about twice as much in ReO₃.", "By Drude's formula, the resistivity is scaled from the plasma energy on the Fermi surface's mesh to the converged one. The mean free path isn't scaled, and its change with the mesh isn't given. With an eighth of the points on the mesh for the Fermi surface, the resistivity comes out within 1%, and the wire's differs by under 1%. The full mesh's density of states is within 3% of the converged one. The phonons' own mesh wasn't refined. The phonons were calculated directly at none of the wavevectors that would double the primitive cell, so an instability there could be missed."]}, "run_times": {"this_property": ["Our DFT code, r²SCAN single point, 2 runs (11 atoms): 7 s (50 k-points) and 22 s (432 k-points) on 4 vCPUs (Intel Xeon).", "Our DFT code, r²SCAN relaxation (11 atoms, 196 k-points, 6 steps): 10 s on 16 vCPUs (Intel Xeon).", "Our DFT code, r²SCAN DFPT electron–phonon coupling with its ground state, Boltzmann resistivity and Eliashberg equations (11 atoms, 243 k-points, 9-point q-mesh, 4,608-point fine k- and q-mesh): 24 min on 60 vCPUs (Intel Xeon).", "Together these used 24 vCPU-hours."]}}